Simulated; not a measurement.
{"formula": "CsNa2MoF6", "space_group": "P2_1/c", "property": "band gap", "method": {"name": "HSE06, without phonons or spin–orbit coupling", "program": "dft", "known_error": "In our one test on a magnet of a 4d or 5d metal HSE06's gap was about 2 eV wider than the measured one, and in 44 magnetic insulators of 3d metals it missed by 0.7 eV on average."}, "notes": ["The least direct gap is taken within one spin.", "Excitations within a partly filled d shell can absorb light far below this gap.", "An atomic sphere holds only a third to three quarters of a 4d or 5d ion's spin.", "Coordinates of k are in the reciprocal axes of the conventional cell.", "The remaining notes are on the crystal's structure and ground state.", "The gap in r²SCAN+U may be too narrow, but a U on Mo or W can also open a gap in a crystal that is really a metal.", "r²SCAN+U can choose the wrong magnetic order, or give one to a crystal that really has none."], "caution": "The crystal's structure or ground state is in some doubt; see the notes after the results.", "values": {"band_gap_eV": 3.86, "gap_type": "between opposite spins", "valence_top_at": "zone-boundary point k = (0, 0.5, 0.5)", "conduction_bottom_at": "Γ", "least_direct_gap_eV": 3.93, "least_direct_gap_at": "Γ", "sizes_of_the_largest_moments_within_atomic_spheres_μB": {"Mo": 1.73}}, "structure": {"cell": {"a": 6.394, "b": 6.245, "c": 10.574, "beta": 126.53}, "sites": [["Cs", "2a", 0, 0, 0], ["Na", "4e", 0.3132, 0.034, 0.7894], ["Mo", "2d", 0.5, 0, 0.5], ["F", "4e", 0.1107, 0.5824, 0.8406], ["F", "4e", 0.4111, 0.1902, 0.015], ["F", "4e", 0.4854, 0.627, 0.1772]], "relaxed_in": "r²SCAN+U (U = 2.7 eV on Mo)", "starting_structure": "a calculated one from the Alexandria database"}, "ground_state": {"method": "r²SCAN+U", "program": "dft", "energy_above_hull_meV_per_atom": 59, "band_gap_eV": 3.85, "magnetic_order": "ferromagnetic", "kind_of_order_is_decided_in_this_method": false}, "notes_on_the_results": {"notes": ["The valence top is in the majority spin, and the conduction bottom in the other.", "The remaining notes are on the crystal's structure and ground state.", "The magnetic order is undecided, since the lowest states are too close to rank with confidence.", "The gap depends on the order: in r²SCAN+U and on the same k-points, another state, with opposed spins and no net moment, has a gap that is 0.05 eV wider."]}, "run_times": {"this_property": ["HSE06 single point with band energies (20 atoms, 18 k-points, bands at 7 k-points, spin-polarised): 38 s on 16 vCPUs (Intel Xeon).", "PBEsol+U single point (20 atoms, 8 k-points, spin-polarised): 13 s on 4 vCPUs (Intel Xeon).", "HSE06 single point (20 atoms, 18 k-points, spin-polarised): 27 s on 16 vCPUs (Intel Xeon).", "Together these used 18 vCPU-minutes."]}}